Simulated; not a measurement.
{"material": "P6/mmm La₁₀Si₈O₃(10-10) on Fm-3m TaC(100)", "family": "joints between two conductors", "design": {"substrate": "TaC", "film": "La10Si8O3", "fit": 1}, "method": "One abrupt interface between two stoichiometric slabs in vacuum, at 0 K, with the film strained to the substrate. Indices are on the axes of each space group's standard setting. Each crystal was relaxed beforehand in r²SCAN+rVV10 in VASP. The learned potential PET-MAD ranked its faces and endings, and with D3 chose the arrangement, and but for magnetic metals and some other magnets set the film's thinning and inner displacements and each slab's far face, which DFT holds as they are. r²SCAN+rVV10 in our DFT code (PAW, 480 eV, dipole correction) relaxed up to 6 Å on each side of the interface, and the same atoms of each slab alone, for up to three pairs of endings. The values are those of the pair with the highest work of separation less the cost of its two cuts, which is the potential's less what the bare slabs gain in DFT.", "check_against_measurements": {"summary": "The works were compared with published values for 30 pairs. The 6 pairs of solid elements, whose values rest on estimated surface energies, were 0.27 J/m² off (root mean square), but the 24 of a metal on a carbide, nitride or boride, mostly measured as liquid drops and then raised by 28% (the median by which the solid metals' calculated surface energies exceed their liquids' measured surface tensions), were 1.3 J/m² too high on average, and their differences hardly beat predicting none (1.15 against 1.26 J/m²). The work functions of 41 faces, nearly all of elements, were 0.31 eV off, and 0.11 eV too low on average. Works between other compounds, and the distance, are unchecked. About a fifth of the library was added after this comparison: most of its magnets, ordered alloys and semimetals, every crystal of over 24 atoms, and those with Pr, Nd or a noble gas.", "properties": {"work of separation": {"bar": "missed, with an error in a change of 1.18 J/m², against a bar of 0.45 and 1.44 for predicting no change", "least_change_taken_as_resolved": "1.45 J/m²"}, "contact potential": {"bar": "missed, with an error in a change of 0.41 eV, against a bar of 0.30 and 0.82 for predicting no change", "least_change_taken_as_resolved": "0.45 eV"}}}, "warnings": ["Nothing tests how far the two crystals would react in time, or whether this interface could be grown. Other faces, endings or oxygen contents can give very different values."], "caution": "Some of these results are doubtful; see the notes after them.", "substrate": {"formula": "TaC", "space_group": "Fm-3m", "lattice_lengths_A": [4.455, 4.455, 4.455], "face": "(100)", "cells_in_the_ending": 1, "outer_planes_before_relaxing": "TaC, TaC at 2.2 Å", "on_the_relaxed_bare_face": "each element's outermost atom lies at a depth of 0.0 Å for C and 0.2 Å for Ta", "bare_work_function_eV": 3.61}, "film": {"formula": "La10Si8O3", "space_group": "P6/mmm", "lattice_lengths_A": [10.943, 10.943, 4.663], "face": "(10-10)", "cells_in_the_ending": 1, "outer_planes_before_relaxing": "La₂Si₂, Si at 1.2 Å, La at 2.0 Å, La₂O₂ at 2.7 Å", "on_the_relaxed_bare_face": "each element's outermost atom lies at a depth of 0.0 Å for La, 0.1 Å for Si and 2.4 Å for O", "note": "The lattice lengths are the unstrained crystal's, and the bare levels the strained film's.", "bare_work_function_eV": 3.07}, "fit": "2 cells of La₁₀Si₈O₃(10-10) on 10 of TaC(100), with [0001] along [001], in 99.2 Å² and 204 atoms; the film is strained by +1.8% and −4.4% in the plane and +1.9% along its normal", "values": {"work_of_separation_J_per_m2": 1.81, "shortest_distance_across_A": 1.96, "contact_potential_eV": -0.54}, "standard_errors": {}, "definitions": {"work_of_separation_J_per_m2": "The energy to part the interface into two relaxed slabs, with the film still strained.", "shortest_distance_across_A": "The shortest distance between an atom of the substrate and one of the film.", "contact_potential_eV": "The film's work function less the substrate's, on the bare faces that join."}, "search": ["the learned potential PET-MAD, with D3's dispersion, relaxed 30 placings of 3 pairs of endings, and has a work of separation of 1.96 J/m² for this one", "TaC ends, before relaxing and in one cell of its face, in TaC, TaC at 2.2 Å", "La₁₀Si₈O₃ ends, before relaxing and in one cell of its face, in La₂Si₂, Si at 1.2 Å, La at 2.0 Å, La₂O₂ at 2.7 Å"], "other_endings": ["in the same DFT with La₁₀Si₈O₃ ending in La₂Si₂O, La₂Si₂ at 2.0 Å, which ranks 0.54 J/m² behind: contact potential −0.83 eV and work of separation 1.25 J/m², with a bare work function of 2.79 eV for La₁₀Si₈O₃ and Si–C nearest across (its joined cell's furthest atom, of Si, moved 0.88 Å; less sure, for the start of a reaction or of mixing and a slab that may have changed form)", "in the same DFT with La₁₀Si₈O₃ ending in LaO, La at 0.8 Å, Si at 1.6 Å, La₂Si₂ at 2.7 Å (the cut goes through a plane of La₂O₂, and leaves it partly filled, with LaO), which ranks 0.63 J/m² behind: contact potential −1.13 eV and work of separation 1.10 J/m², with a bare work function of 2.48 eV for La₁₀Si₈O₃ and La–C nearest across (its joined cell's furthest atom, of La, moved 1.33 Å; less sure, for a rearranged joined cell, a slab that may have changed form and an unsettled relaxation)"], "bonding": "shortest distance across 1.96 Å (Si–C, the film's atom first); contacts within 1.17 times their covalent radii and 0.7 Å of both atoms' shortest: Si–C 2.0 per nm² at 1.96–1.97 Å, La–C 5.0 per nm² at 2.57–2.73 Å, Si–Ta 2.0 per nm² at 3.07–3.08 Å, La–Ta 2.0 per nm² at 3.11–3.12 Å", "structure": {"cell_A": [[3.15, 3.15, 0.0], [-15.752, 15.752, 0.0], [0.0, 0.0, 44.8]], "symbols": "Ta C Ta C Ta C Ta C Ta C Ta C Ta C Ta C Ta C Ta C Ta C Ta C Ta C Ta C Ta C Ta C Ta C Ta C Ta C Ta C Ta C Ta C Ta C Ta C Ta C Ta C Ta C Ta C Ta C Ta C Ta C Ta C Ta C Ta C Ta C Ta C Ta C Ta C Ta C Ta C Ta C Ta C Ta C Ta C Ta C Ta C Ta C Ta C Ta C Ta C Ta C Ta C Ta C Ta C Ta C Ta C Ta C Ta C Ta C Ta C La La Si Si O La La Si Si Si La La La O O La Si Si Si La La La La Si Si O La La Si Si Si La La La O O La Si Si Si La La La La Si Si O La La Si Si Si La La La O O La Si Si Si La La La La Si Si O La La Si Si Si La La La O O La Si Si Si La La", "substrate_atoms": 120, "positions_from_the_learned_potential_A": [[-11.02, 14.18, 7.03], [-12.6, 15.75, 6.81], [-12.6, 12.6, 9.17], [-11.03, 14.18, 9.09], [-11.03, 14.18, 11.34], [-9.45, 12.6, 11.34], [-12.59, 12.59, 13.54], [-11.03, 14.18, 13.52], [-11.01, 14.16, 15.69], [-12.61, 12.61, 15.73], [-9.49, 15.79, 17.77], [-11.04, 14.19, 18.08], [-14.17, 14.18, 7.03], [-15.75, 15.75, 6.81], [-12.6, 15.75, 9.17], [-14.18, 14.18, 9.09], [-14.18, 14.18, 11.34], [-9.45, 15.75, 11.34], [-12.61, 15.76, 13.55], [-11.03, 17.33, 13.54], [-11.05, 17.35, 15.76], [-12.6, 15.74, 15.77], [-12.57, 15.71, 17.85], [-11.03, 17.32, 18.08], [-7.87, 11.03, 7.03], [-9.45, 12.6, 6.81], [-9.45, 9.45, 9.17], [-7.88, 11.03, 9.09], [-7.88, 11.03, 11.34], [-6.3, 9.45, 11.34], [-9.45, 9.45, 13.59], [-7.88, 11.02, 13.6], [-7.86, 11.01, 15.87], [-9.45, 9.45, 15.88], [-6.32, 12.62, 18.03], [-7.9, 11.05, 18.14], [-11.02, 11.03, 7.03], [-12.6, 12.6, 6.81], [-9.45, 12.6, 9.17], [-11.03, 11.03, 9.09], [-11.03, 11.03, 11.34], [-9.45, 9.45, 11.34], [-9.45, 12.6, 13.56], [-7.87, 14.17, 13.55], [-7.88, 14.17, 15.77], [-9.44, 12.58, 15.77], [-9.52, 12.67, 17.86], [-7.93, 14.22, 18.03], [-4.72, 7.88, 7.03], [-6.3, 9.45, 6.81], [-6.3, 6.3, 9.17], [-4.72, 7.88, 9.09], [-4.73, 7.88, 11.34], [-3.15, 6.3, 11.34], [-3.16, 9.46, 13.55], [-4.73, 7.88, 13.54], [-4.76, 7.92, 15.73], [-6.28, 6.29, 15.74], [-6.24, 6.25, 17.76], [-4.71, 7.87, 18.12], [-7.87, 7.88, 7.03], [-9.45, 9.45, 6.81], [-6.3, 9.45, 9.17], [-7.88, 7.88, 9.09], [-7.88, 7.88, 11.34], [-6.3, 6.3, 11.34], [-6.3, 9.45, 13.59], [-4.73, 11.03, 13.57], [-4.74, 11.03, 15.82], [-6.32, 9.46, 15.85], [-6.26, 9.4, 18.02], [-4.7, 11.0, 18.13], [-1.57, 4.73, 7.03], [-3.15, 6.3, 6.81], [-3.15, 3.15, 9.17], [-1.57, 4.73, 9.09], [-1.58, 4.73, 11.34], [-0.0, 3.15, 11.34], [0.0, 6.3, 13.54], [-1.58, 4.72, 13.56], [-1.56, 4.71, 15.79], [0.02, 6.28, 15.78], [-3.13, 3.13, 17.92], [-1.57, 4.72, 17.96], [-4.72, 4.73, 7.03], [-6.3, 6.3, 6.81], [-3.15, 6.3, 9.17], [-4.72, 4.73, 9.09], [-1.58, 7.88, 11.34], [-0.0, 6.3, 11.34], [-3.15, 6.3, 13.56], [-4.72, 4.72, 13.54], [-4.68, 4.68, 15.76], [-3.15, 6.31, 15.78], [-3.17, 6.32, 17.85], [-1.56, 7.86, 18.07], [-14.17, 17.33, 7.03], [0.0, 3.15, 6.81], [-15.75, 15.75, 9.17], [-14.18, 17.33, 9.09], [1.58, 1.58, 11.34], [-12.6, 15.75, 11.34], [3.15, 3.15, 13.54], [1.57, 1.58, 13.55], [1.57, 1.58, 15.78], [3.15, 3.15, 15.78], [-12.59, 18.89, 17.92], [-14.16, 17.31, 17.96], [-1.57, 1.58, 7.03], [-3.15, 3.15, 6.81], [0.0, 3.15, 9.17], [-1.57, 1.58, 9.09], [1.58, 4.73, 11.34], [3.15, 3.15, 11.34], [-0.0, 3.15, 13.54], [1.58, 4.72, 13.58], [1.58, 4.72, 15.84], [0.0, 3.14, 15.8], [0.02, 3.13, 17.97], [1.59, 4.71, 18.1], [-6.16, 12.44, 37.76], [-3.76, 6.89, 37.99], [-6.08, 9.21, 37.85], [-1.5, 4.62, 37.75], [-2.21, 8.48, 37.35], [-3.65, 9.93, 35.9], [-0.79, 7.07, 35.79], [-0.68, 3.8, 35.72], [-6.86, 9.99, 35.78], [-3.81, 6.93, 34.63], [-6.08, 12.36, 33.8], [-1.74, 4.87, 32.94], [-5.69, 8.81, 33.01], [-0.4, 6.67, 33.16], [-4.38, 10.65, 33.15], [-2.14, 8.42, 32.25], [0.16, 2.97, 31.4], [-2.93, 6.06, 30.28], [-4.65, 7.76, 30.29], [-4.71, 10.97, 30.22], [0.29, 6.01, 30.13], [-2.21, 8.49, 28.19], [-7.69, 10.82, 28.09], [-2.1, 5.24, 28.18], [-5.5, 8.6, 28.19], [-6.32, 12.6, 28.39], [0.22, 6.07, 26.18], [-4.64, 10.9, 26.07], [-4.64, 7.75, 26.09], [-2.94, 6.08, 26.11], [-7.77, 10.88, 25.0], [-2.19, 8.47, 24.2], [-5.81, 8.92, 23.41], [-1.67, 4.81, 23.16], [-4.24, 10.5, 23.76], [-0.54, 6.82, 23.38], [-6.13, 12.4, 22.49], [-3.95, 7.08, 22.02], [-6.75, 9.86, 20.8], [-1.42, 4.56, 19.85], [-1.29, 7.58, 20.7], [-3.82, 10.07, 20.6], [1.72, 4.56, 37.76], [-11.63, 14.76, 37.99], [-13.96, 17.09, 37.85], [-9.38, 12.5, 37.75], [-10.08, 16.36, 37.35], [-11.53, 17.8, 35.9], [-8.67, 14.95, 35.79], [-8.56, 11.68, 35.72], [1.01, 2.11, 35.78], [-11.69, 14.81, 34.63], [1.79, 4.48, 33.8], [-9.62, 12.74, 32.94], [-13.56, 16.69, 33.01], [-8.27, 14.55, 33.16], [-12.25, 18.53, 33.15], [-10.02, 16.29, 32.25], [-7.72, 10.84, 31.4], [-10.81, 13.94, 30.28], [-12.52, 15.64, 30.29], [-12.59, 18.84, 30.22], [-7.59, 13.88, 30.13], [-10.09, 16.37, 28.19], [0.19, 2.94, 28.09], [-9.98, 13.12, 28.18], [-13.38, 16.47, 28.19], [1.56, 4.72, 28.39], [-7.65, 13.95, 26.18], [-12.52, 18.78, 26.07], [-12.52, 15.63, 26.09], [-10.82, 13.95, 26.11], [0.13, 3.0, 24.89], [-10.21, 16.49, 24.17], [-13.88, 17.0, 23.1], [-9.68, 12.79, 23.44], [-11.86, 18.14, 23.49], [-7.8, 14.07, 22.93], [1.62, 4.67, 20.69], [-11.52, 14.64, 21.99], [1.55, 1.59, 19.87], [-8.35, 11.43, 20.04], [-8.39, 14.64, 20.59], [-11.12, 17.4, 20.67]], "relaxed_positions_A": [[-11.02, 14.18, 7.03], [-12.6, 15.75, 6.81], [-12.6, 12.6, 9.17], [-11.03, 14.18, 9.09], [-11.03, 14.18, 11.34], [-9.45, 12.6, 11.34], [-12.6, 12.6, 13.6], [-11.03, 14.18, 13.55], [-11.01, 14.16, 15.77], [-12.61, 12.61, 15.79], [-9.49, 15.79, 17.87], [-11.04, 14.19, 18.15], [-14.17, 14.18, 7.03], [-15.75, 15.75, 6.81], [-12.6, 15.75, 9.17], [-14.18, 14.18, 9.09], [-14.18, 14.18, 11.34], [-9.45, 15.75, 11.34], [-12.61, 15.76, 13.59], [-11.03, 17.33, 13.55], [-11.04, 17.34, 15.78], [-12.6, 15.75, 15.81], [-12.58, 15.73, 17.91], [-11.04, 17.34, 18.1], [-7.87, 11.03, 7.03], [-9.45, 12.6, 6.81], [-9.45, 9.45, 9.17], [-7.88, 11.03, 9.09], [-7.88, 11.03, 11.34], [-6.3, 9.45, 11.34], [-9.45, 9.45, 13.62], [-7.88, 11.03, 13.56], [-7.88, 11.03, 15.8], [-9.45, 9.45, 15.85], [-6.3, 12.61, 17.95], [-7.88, 11.03, 18.04], [-11.02, 11.03, 7.03], [-12.6, 12.6, 6.81], [-9.45, 12.6, 9.17], [-11.03, 11.03, 9.09], [-11.03, 11.03, 11.34], [-9.45, 9.45, 11.34], [-9.45, 12.6, 13.61], [-7.87, 14.17, 13.57], [-7.89, 14.19, 15.82], [-9.45, 12.6, 15.83], [-9.44, 12.59, 18.0], [-7.89, 14.19, 18.13], [-4.72, 7.88, 7.03], [-6.3, 9.45, 6.81], [-6.3, 6.3, 9.17], [-4.72, 7.88, 9.09], [-4.73, 7.88, 11.34], [-3.15, 6.3, 11.34], [-3.16, 9.46, 13.6], [-4.72, 7.88, 13.55], [-4.74, 7.89, 15.77], [-6.3, 6.3, 15.8], [-6.27, 6.27, 17.87], [-4.72, 7.87, 18.15], [-7.87, 7.88, 7.03], [-9.45, 9.45, 6.81], [-6.3, 9.45, 9.17], [-7.88, 7.88, 9.09], [-7.88, 7.88, 11.34], [-6.3, 6.3, 11.34], [-6.3, 9.45, 13.61], [-4.73, 11.03, 13.57], [-4.71, 11.02, 15.82], [-6.31, 9.46, 15.83], [-6.32, 9.47, 17.99], [-4.72, 11.02, 18.13], [-1.57, 4.73, 7.03], [-3.15, 6.3, 6.81], [-3.15, 3.15, 9.17], [-1.57, 4.73, 9.09], [-1.58, 4.73, 11.34], [0.0, 3.15, 11.34], [0.0, 6.3, 13.58], [-1.57, 4.72, 13.55], [-1.57, 4.72, 15.77], [-0.0, 6.3, 15.79], [-3.14, 3.14, 17.93], [-1.57, 4.72, 17.93], [-4.72, 4.73, 7.03], [-6.3, 6.3, 6.81], [-3.15, 6.3, 9.17], [-4.72, 4.73, 9.09], [-1.58, 7.88, 11.34], [0.0, 6.3, 11.34], [-3.15, 6.29, 13.59], [-4.73, 4.73, 13.55], [-4.71, 4.71, 15.78], [-3.16, 6.31, 15.81], [-3.17, 6.32, 17.91], [-1.57, 7.87, 18.1], [-14.17, 17.33, 7.03], [0.0, 3.15, 6.81], [-15.75, 15.75, 9.17], [-14.18, 17.33, 9.09], [1.58, 1.58, 11.34], [-12.6, 15.75, 11.34], [3.15, 3.15, 13.58], [1.57, 1.58, 13.55], [1.57, 1.58, 15.77], [3.15, 3.15, 15.79], [-12.61, 18.91, 17.93], [-14.18, 17.33, 17.94], [-1.57, 1.58, 7.03], [-3.15, 3.15, 6.81], [0.0, 3.15, 9.17], [-1.57, 1.58, 9.09], [1.58, 4.73, 11.34], [3.15, 3.15, 11.34], [-0.0, 3.15, 13.57], [1.57, 4.73, 13.55], [1.57, 4.73, 15.8], [-0.0, 3.15, 15.8], [-0.0, 3.15, 17.96], [1.57, 4.73, 18.1], [-6.34, 12.64, 38.06], [-3.94, 7.09, 38.29], [-6.26, 9.41, 38.14], [-1.68, 4.83, 38.05], [-2.39, 8.69, 37.65], [-3.83, 10.13, 36.2], [-0.97, 7.28, 36.09], [-0.86, 4.01, 36.02], [-7.04, 10.19, 36.08], [-3.99, 7.14, 34.92], [-6.26, 12.57, 34.1], [-1.92, 5.07, 33.24], [-5.87, 9.02, 33.31], [-0.58, 6.88, 33.46], [-4.56, 10.86, 33.45], [-2.32, 8.62, 32.54], [-0.02, 3.17, 31.7], [-3.11, 6.27, 30.58], [-4.83, 7.96, 30.59], [-4.89, 11.17, 30.52], [0.11, 6.21, 30.43], [-2.39, 8.7, 28.49], [-7.87, 11.02, 28.39], [-2.28, 5.45, 28.48], [-5.68, 8.8, 28.48], [-6.5, 12.8, 28.69], [0.04, 6.28, 26.48], [-4.82, 11.11, 26.37], [-4.82, 7.96, 26.39], [-3.12, 6.28, 26.41], [-7.89, 11.04, 25.36], [-2.25, 8.56, 24.46], [-5.92, 9.07, 23.58], [-1.74, 4.89, 23.41], [-4.63, 10.93, 23.97], [-0.58, 6.89, 23.97], [-6.32, 12.62, 22.94], [-4.03, 7.19, 22.27], [-7.06, 10.21, 20.89], [-1.55, 4.71, 19.89], [-1.43, 7.74, 20.72], [-4.07, 10.37, 20.68], [1.54, 4.77, 38.06], [-11.81, 14.97, 38.29], [-14.14, 17.29, 38.14], [-9.56, 12.7, 38.05], [-10.26, 16.57, 37.65], [-11.71, 18.01, 36.2], [-8.85, 15.15, 36.09], [-8.74, 11.88, 36.02], [0.83, 2.32, 36.08], [-11.87, 15.01, 34.92], [1.61, 4.69, 34.1], [-9.8, 12.95, 33.24], [-13.74, 16.89, 33.31], [-8.45, 14.75, 33.46], [-12.43, 18.74, 33.45], [-10.2, 16.5, 32.54], [-7.9, 11.05, 31.7], [-10.99, 14.15, 30.58], [-12.7, 15.84, 30.59], [-12.77, 19.05, 30.52], [-7.77, 14.09, 30.43], [-10.27, 16.57, 28.49], [0.01, 3.15, 28.39], [-10.15, 13.33, 28.48], [-13.56, 16.68, 28.48], [1.38, 4.93, 28.69], [-7.83, 14.15, 26.48], [-12.7, 18.98, 26.37], [-12.69, 15.84, 26.39], [-11.0, 14.16, 26.41], [-0.0, 3.15, 25.34], [-10.37, 16.67, 24.46], [-14.02, 17.17, 23.34], [-9.85, 13.01, 23.63], [-12.05, 18.35, 23.94], [-8.01, 14.32, 24.03], [1.56, 4.74, 20.67], [-11.73, 14.88, 22.28], [1.54, 1.61, 19.9], [-8.72, 11.88, 20.89], [-8.56, 14.87, 20.69], [-11.17, 17.47, 20.71]], "largest_force_eV_per_A": 0.039}, "notes_on_the_results": {"warnings": ["The joined cell has rearranged, moving an atom of La in La₁₀Si₈O₃ by 2.2 Å, and another search could end elsewhere.", "The crystals have begun to react or mix, and the values include that. These atoms have lost at least half of their shortest bonds to their own crystal, and are bonded to the other: 2 Si of La₁₀Si₈O₃ (from Si to C) and 1 La of La₁₀Si₈O₃ (from O to C).", "In the joined cell, through much of the slab of La₁₀Si₈O₃, some distances between neighbours have changed by about 0.4 Å beyond any strain, so it may no longer have the structure that is named."]}, "run_times": ["structure search with the learned potential PET-MAD and D3 (204 atoms): 273 s on 16 vCPUs (Intel Xeon).", "r²SCAN+rVV10 relaxation of a slab in our DFT code, 6 runs (84 to 204 atoms): 157 to 3,615 s each on 16 vCPUs (AMD EPYC, Intel Xeon).", "r²SCAN+rVV10 single point of a slab in our DFT code, 2 runs (204 atoms): 259 to 462 s each on 60 vCPUs (AMD EPYC, Intel Xeon).", "r²SCAN+rVV10 single point of a slab in our DFT code, 3 runs (84 to 120 atoms): 80 to 141 s each on 16 vCPUs (AMD EPYC).", "r²SCAN+rVV10 relaxation of a slab in our DFT code, 4 runs (84 to 204 atoms): 814 to 21,260 s each on 16 vCPUs (AMD EPYC, Intel Xeon).", "r²SCAN+rVV10 single point of a slab in our DFT code (204 atoms): 962 s on 60 vCPUs (Intel Xeon).", "r²SCAN+rVV10 single point of a slab in our DFT code (84 atoms): 637 s on 16 vCPUs (AMD EPYC)."]}